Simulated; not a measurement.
{"formula": "TlInNpBr6", "space_group": "P4_2nm", "property": "Mössbauer parameters", "of": {"nucleus": "237Np"}, "method": {"name": "r²SCAN", "program": "dft", "known_error": "In our tests its isomer shifts missed 6 measured ones by 6 mm/s on average, of a range of 92."}, "notes": ["The parameters are for atoms at rest. They are calculated with harder PAW data than usual. Velocities are for the γ ray of 59.54 keV. They are calculated without the U, on the structure and in the magnetic order that r²SCAN+U gave. The coupling is eQVzz, for the ground level's tabulated quadrupole moment Q of +3886 mb (Stone, IAEA, INDC(NDS)-0833, 2021).", "The isomer shift is against NpAl₂, from the density at the nucleus by a straight line that is fitted to the measured shifts of 6 sites. So few sites, of which only one is in a metal, make the known error itself unsure. The one of Np(VI) was missed by 16 mm/s when it was left out of the fit. We haven't compared this nucleus's calculated couplings with measured ones.", "Spin–orbit coupling is left out, which can move the gradients at and beside Tl, In and Np. In our tests it moved some heavy elements' by next to nothing, and Bi's in Bi₂Se₃ by over half.", "The gradients are those of the magnetic state, whose order, uneven filling of the orbitals or slight distortion can give a site a gradient or an asymmetry that the structure's symmetry forbids.", "The remaining notes are on the crystal's structure and ground state.", "The ground state's moments on neptunium are the spins alone, without the orbital moments that spin–orbit coupling brings. The real moments on neptunium, and their order, may be quite different, or they may vanish.", "r²SCAN+U can choose the wrong magnetic order, or give one to a crystal that really has none."], "caution": "The crystal's structure or ground state is in some doubt; see the notes after the results.", "values": {"sites": {"Np": {"isomer_shift_mm_per_s": 0, "quadrupole_coupling_mm_per_s": null}}}, "structure": {"cell": {"a": 7.359, "c": 13.778}, "sites": [["Tl", "2a", 0, 0, 0], ["In", "2a", 0, 0, 0.3305], ["Np", "2a", 0, 0, 0.6642], ["Br", "4c", 0.182, 0.182, 0.5154], ["Br", "4c", 0.1867, 0.1867, 0.8089], ["Br", "4c", 0.2342, 0.2342, 0.1659]], "relaxed_in": "r²SCAN+U (U = 1 eV on Np)", "starting_structure": "a calculated one from the Alexandria database"}, "ground_state": {"method": "r²SCAN+U", "program": "dft", "energy_above_hull_meV_per_atom": 134, "magnetic_order": "antiferromagnetic"}, "notes_on_the_results": {"notes": ["At Np the calculation gives a quadrupole coupling eQVzz of +11.19 mm/s, from Vzz = +5.72 at right angles to c and η = 0.37, with Vzz in 10²¹ V/m².", "No quadrupole coupling is given as a value, since the f shell may be partly filled, and this calculation can't be relied on for which of its orbitals are filled.", "No hyperfine field is given, since at Np it usually comes mostly from the 5f electrons' orbital moment, which needs spin–orbit coupling.", "The remaining notes are on the crystal's structure and ground state.", "The spins lie 7.4 Å or more apart and hardly couple, so they would be paramagnetic at all but the lowest temperatures.", "The electrons with a U may settle in several states, and this is the lowest that a search found in this cell."]}, "run_times": {"this_property": ["r²SCAN single point, 2 runs (36 atoms, spin-polarised): 91 s (9 k-points) and 2.7 min (32 k-points) on 16 vCPUs (Intel Xeon).", "r²SCAN single point with electric field gradients (36 atoms, 32 k-points, spin-polarised, 800 eV cutoff): 8.7 min on 32 vCPUs (Intel Xeon).", "Together these used 5.8 vCPU-hours."]}}